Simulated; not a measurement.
{"material": "amorphous Hf₆₀Zr₄₀ oxide", "nominal_atomic_percent": {"Hf": 20.0, "O": 66.67, "Zr": 13.33}, "how_its_cells_were_made": "The learned potential PET-MAD-S 1.6 cooled 6 melts of about 100 atoms (starting temperature 4000 to 4500 K) at 93 to 280 K/ps, with its pressure corrected to DFT's, to 45% of their starting temperature, and then to 300 K in a few ps. VASP, in r²SCAN+rVV10 without spin, then relaxed each glass's atoms and volume at 0 K. Springs kept the hot anions from pairing. So fast a quench leaves more disorder than a real glass has, and the composition may really crystallise or unmix.", "cell": "Number 4 of 6. One cell's values scatter about the glass's.", "atoms_in_the_cell": {"Hf": 20, "O": 66, "Zr": 13}, "structure": {"method": "A learned potential's quench, last relaxed in r²SCAN+rVV10 by our DFT code.", "cubic_cell_side_angstrom": 10.598, "positions_angstrom": {"Hf": [[6.59, 2.28, 3.96], [8.01, 5.57, 2.47], [8.15, 9.11, 7.13], [9.61, 3.37, 0.51], [2.4, 4.87, 4.09], [2.45, 7.17, 7.73], [5.24, 6.89, 3.95], [1.96, 9.56, 10.26], [4.72, 4.49, 6.41], [7.18, 5.19, 9.67], [9.95, 6.99, 8.82], [9.73, 0.34, 2.02], [1.57, 9.75, 6.76], [4.08, 7.3, 0.88], [1.96, 1.89, 5.1], [4.73, 10.02, 5.89], [7.02, 9.53, 3.46], [2.44, 9.49, 3.03], [0.08, 3.82, 7.96], [5.05, 9.23, 8.95]], "O": [[6.18, 8.92, 7.26], [1.42, 0.37, 8.7], [9.27, 4.36, 6.67], [1.76, 6.53, 3.19], [10.1, 10.12, 7.21], [1.95, 3.17, 8.51], [4.08, 8.22, 2.73], [0.25, 2.53, 6.18], [3.53, 8.95, 7.35], [9.2, 7.48, 6.38], [5.76, 2.85, 5.78], [9.86, 6.53, 2.58], [6.74, 4.38, 7.77], [5.7, 8.61, 4.81], [3.36, 8.0, 9.56], [2.82, 5.79, 0.37], [3.41, 3.87, 2.59], [4.45, 3.15, 8.1], [5.06, 5.99, 2.08], [0.33, 1.95, 1.25], [2.29, 0.14, 1.34], [7.87, 6.71, 8.37], [3.07, 3.55, 5.6], [9.27, 3.87, 2.56], [3.42, 2.79, 0.16], [5.21, 4.89, 10.23], [5.14, 0.61, 7.7], [5.52, 2.07, 2.06], [6.68, 10.12, 9.82], [7.11, 7.35, 3.2], [0.98, 5.74, 8.26], [2.93, 0.88, 6.61], [8.82, 8.95, 9.1], [5.8, 0.46, 4.49], [0.02, 10.08, 0.19], [3.78, 5.94, 5.08], [8.28, 2.47, 5.05], [3.08, 9.5, 4.94], [1.0, 8.39, 8.59], [6.12, 5.82, 5.58], [1.21, 3.22, 3.64], [10.1, 1.31, 3.7], [8.68, 1.17, 0.39], [2.12, 8.19, 1.17], [7.71, 6.53, 0.61], [6.47, 4.22, 3.2], [8.64, 9.2, 2.0], [8.35, 9.78, 5.11], [8.03, 0.77, 7.43], [0.65, 5.28, 5.1], [6.41, 2.24, 9.73], [10.23, 7.29, 0.05], [2.78, 1.07, 3.48], [9.33, 4.83, 9.39], [7.73, 0.9, 2.74], [8.7, 5.56, 4.51], [0.57, 8.92, 3.44], [9.94, 2.39, 9.14], [5.7, 7.82, 10.32], [0.63, 4.49, 0.7], [7.59, 4.05, 0.74], [3.77, 10.57, 9.82], [1.39, 7.79, 6.09], [0.84, 0.18, 5.29], [6.19, 9.69, 1.61], [3.78, 5.67, 7.88]], "Zr": [[9.87, 0.35, 9.16], [6.5, 2.16, 7.77], [9.49, 0.83, 5.58], [7.62, 8.54, 0.35], [5.14, 3.98, 1.51], [0.89, 6.4, 1.31], [9.87, 3.76, 4.51], [3.3, 1.51, 8.53], [7.89, 5.75, 6.45], [3.24, 4.44, 9.5], [0.0, 7.15, 4.44], [6.66, 0.97, 0.74], [2.22, 2.2, 1.84]]}}, "density": {"method": "The volume that VASP's r²SCAN+rVV10 gave after the learned potential's quench.", "known_error": "It was 4% from the measured density (root mean square) in 45 oxide glasses and dense films.", "g_per_cm3": 8.11}, "thermal_conductivity": {"method": "Calculated by the harmonic theory of Allen and Feldman, in r²SCAN+rVV10 without spin, by our plane-wave PAW DFT code. That relaxed the cell's atoms again at its volume, to 0.003 eV/Å, and found its force constants by perturbation theory, at 500 eV and Γ. They were interpolated to 4×4×4 wavevectors, with the long-ranged forces of the Born charges. A mode's diffusivity sums its couplings to the others by the heat flux, and we gave that sum's delta function a Gaussian's standard deviation of 1.1 meV, which is four spacings of the lower half of the modes. The modes have Bose–Einstein statistics, and the structure is frozen at every temperature. Anharmonicity, the long free paths of sound waves, any electrons' heat and a film's interfaces are left out.", "known_error": "It usually reads low, and it failed its check on films. For about 55 bulk oxide glasses at room temperature, it gave a median 0.8 of the measured value, and 0.65 to 1.1 for eight in ten. About a quarter of those were measured as diffusivities, which we multiplied by our own heat capacities. For 19 oxide and nitride films the median was 0.8 too, but that range was 0.5 to 1.6, and it predicted the changes between one laboratory's films no better than assuming none. In–Zn and In–Ga–Zn oxides read 0.45 to 0.75, and no oxide of Hf or Zr could be checked. Other temperatures are nearly unchecked, and the cold values can be much lower still, as Si₃N₄'s was at 100 K.", "at_300_k_w_per_m_k": 0.924, "along_x_y_and_z_at_300_k_w_per_m_k": [0.877, 0.939, 0.956], "by_temperature_w_per_m_k": {"100 K": 0.437, "150 K": 0.616, "200 K": 0.753, "250 K": 0.853, "300 K": 0.924, "400 K": 1.01, "500 K": 1.06, "600 K": 1.09}}, "dielectric_response": {"method": "Perturbation theory in r²SCAN+rVV10 by our DFT code, on a shifted 2×2×2 mesh, with the ions' part from the harmonic modes at Γ. One soft mode can dominate that part in a cell.", "known_error": "These weren't themselves checked against measurements. In 356 oxide cells both constants were a median 2% above those of a method in VASP, whose static constant erred by about 25% against measured oxides. That one was 1.6 to 1.8 times too high for five of nine films with much La or Zr, and only 0.4 to 0.6 of the four highest measured constants, those of Nb₂O₅, SrTa₂O₆, LaLuO₃ and a bismuth borate.", "electronic_dielectric_constant": 4.65, "static_dielectric_constant": 22.3, "mean_born_charges_e": {"Hf": 5.08, "O": -2.55, "Zr": 5.12}}, "notes_on_the_results": {"remarks": ["2 of the 6 melts showed Bragg peaks at first, and ended amorphous only when cooled again, faster."]}, "run_times": ["r²SCAN+rVV10 relaxation, perturbation theory with a field and Allen–Feldman sums in our DFT code (99 atoms): 670 s on 16 vCPUs (AMD EPYC)."]}